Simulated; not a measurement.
{"formula": "Zn4B6O13", "space_group": "I-43m", "property": "Seebeck coefficient against doping and temperature", "of": {"carriers": "holes"}, "method": {"name": "Boltzmann equation at a constant relaxation time, on r²SCAN's bands with spin–orbit coupling", "program": "The DFT code and BoltzTraP2 26.3.1"}, "notes": ["BoltzTraP2 interpolated the bands from 58 k-points that symmetry leaves distinct, and misses further points near the edges by about 1 meV.", "Each mass is that of one parabolic band with as many holes and the same conductivity or Seebeck coefficient.", "While one sign of carrier conducts, the coefficient depends on how the relaxation time changes with energy, and not on its length. The second set of values has scattering in proportion to the density of states, which in doped crystals missed measurements by more, nearly always falling short, and sometimes had the wrong sign.", "Doping only moves the Fermi level in the static crystal's bands, which is crude at 10²¹ per cm³. Phonon drag and polarons are left out, and whether the crystal can be so doped or so heated isn't calculated.", "The remaining notes are on the crystal's structure and ground state.", "The gap in r²SCAN is typically 20 to 30% too narrow, by our tests."], "caution": "Some of these results are doubtful; see the notes after them.", "structure": {"cell": {"a": 7.462}, "sites": [["Zn", "8c", 0.1527, 0.1527, 0.1527], ["B", "12d", 0.25, 0.5, 0], ["O", "2a", 0, 0, 0], ["O", "24g", 0.14, 0.14, 0.4151]], "relaxed_in": "r²SCAN", "starting_structure": "a measured one from the Crystallography Open Database"}, "values": {"net_doping_per_cm3": [1e+18, 1e+19, 1e+20, 1e+21], "seebeck_coefficient_microvolt_per_K": {"300 K": [791, 593, 395, 197], "600 K": [838, 640, 442, 242], "900 K": [864, 665, 467, 267]}, "seebeck_coefficient_with_scattering_by_density_of_states_microvolt_per_K": {"300 K": [769, 570, 373, 183], "600 K": [836, 638, 440, 243], "900 K": [874, 676, 478, 280]}, "conductivity_over_relaxation_time_1e18_per_ohm_m_s": {"300 K": [0.006, 0.06, 0.6, 5.7], "600 K": [0.0045, 0.044, 0.44, 4.2], "900 K": [0.0035, 0.035, 0.35, 3.4]}, "fermi_level_below_the_valence_band_top_eV": {"300 K": [-0.18, -0.13, -0.07, 0.0], "600 K": [-0.42, -0.3, -0.18, -0.05], "900 K": [-0.66, -0.48, -0.3, -0.12]}, "conductivity_mass_in_electron_masses": {"300 K": [4.7, 4.7, 4.7, 5.0], "600 K": [6.3, 6.3, 6.4, 6.6], "900 K": [8.0, 8.0, 8.1, 8.4]}, "seebeck_mass_in_electron_masses": {"300 K": [10, 10, 10, 9.4], "600 K": [7.2, 7.2, 7.2, 6.9], "900 K": [5.9, 5.9, 5.8, 5.6]}, "highest_power_factor_over_relaxation_time_1e10_W_per_m_K2_s": {"300 K": 22, "600 K": 25, "900 K": 24}, "doping_at_that_power_factor_per_cm3": {"300 K": 1e+21, "600 K": 1e+21, "900 K": 1e+21}, "seebeck_coefficient_at_that_power_factor_microvolt_per_K": {"300 K": 197, "600 K": 242, "900 K": 267}, "gap_of_these_bands_eV": 4.1}, "ground_state": {"method": "r²SCAN", "program": "dft", "energy_above_hull_meV_per_atom": 0, "magnetic_order": "none"}, "notes_on_the_results": {"notes": ["The bands have a gap of 4.10 eV, against a gap of 4.10 eV without spin–orbit coupling.", "Within 0.3 eV of their top, the valence bands have maxima at N (6 valleys), at P (2 valleys, 0.03 eV lower), at Γ (one valley, 0.16 eV lower) and at H (one valley, 0.19 eV lower). Valleys with a barrier of under 15 meV between them count as one.", "The highest power factor is sought among the dopings of 10¹⁷ to 10²¹ per cm³ that give the coefficient the carriers' own sign, and leave the Fermi level within 0.5 eV of the gap. At 300, 600 and 900 K it is still rising at one of those limits."], "on_the_method": {"known_error": "In our only tests with gaps over 1 eV in r²SCAN, on three oxides and TiCoSb, whose gaps reach 2.2 eV, it fell short of all 14 measured coefficients, typically by a third."}}, "run_times": {"this_property": ["r²SCAN+SOC single point with band energies, 3 runs (23 atoms, 4×4×4 k-mesh): from 10 s (bands at 2 k-points) to 45 s (bands at 76 k-points) on 16 vCPUs (AMD EPYC), summing to 69 s.", "BoltzTraP2, band interpolation and Boltzmann transport (23 atoms, 26 bands, 58 irreducible k-points): 9 s on 4 vCPUs (AMD EPYC).", "BoltzTraP2, band interpolation and search for valleys (23 atoms, 26 bands, 58 irreducible k-points): 3 s on 4 vCPUs (AMD EPYC).", "Together these used 19 vCPU-minutes."]}}